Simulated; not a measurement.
{"formula": "Ta3As", "space_group": "C2/c", "property": "surface energy and work function", "of": {"face": "(2 0 -1)", "termination": "Ta, with As at 0.67 Å beneath it as cut"}, "method": {"name": "r²SCAN on a slab", "program": "dft", "known_error": "In our r²SCAN tests, work functions were 0.2 eV too low on average and up to 0.7 (37 faces of 16 crystals), and five elements' mean surface energies within 21% of measurement; compounds' are untested."}, "notes": ["The surface stress is rough: in our test on one face of a metal, it went from 0.8 to 1.9 N/m with the mesh and the thickness.", "The cut isn't flat, but goes round some atoms.", "The cut breaks 41.0 Ta–Ta (2.66 to 3.64 Å) and 16.9 Ta–As (2.62 to 3.22 Å) bonds per nm², for the two new faces together.", "The slab is bare and stoichiometric. A learned potential (PET-OMat) chose its cut and starting positions, from which r²SCAN relaxed it. A reconstruction may have been missed, and no other thickness was tried.", "The values leave out spin–orbit coupling.", "The remaining notes are on the crystal's structure and ground state.", "A real form can lie above another if it is made at high pressure or temperature. DFT can also misrank two forms, as r²SCAN puts rutile above anatase, and hcp Co above bcc."], "values": {"surface_energy_J_per_m2": 2.35, "work_function_eV": 3.72, "tensile_surface_stress_averaged_over_directions_N_per_m": 3.5, "outer_atoms_move_out_from_slab_middle_A": {"Ta": -0.45}}, "structure": {"cell": {"a": 14.718, "b": 5.108, "c": 14.573, "beta": 90.67}, "sites": [["Ta", "8f", 0.0485, 0.251, 0.0062], ["Ta", "8f", 0.0663, -0.0018, 0.3292], ["Ta", "8f", 0.0743, 0.4897, 0.6776], ["Ta", "8f", 0.1588, 0.246, 0.5044], ["Ta", "8f", 0.2417, 0.2425, 0.2976], ["Ta", "8f", 0.2471, 0.2305, 0.9091], ["As", "8f", 0.1001, 0.4996, 0.8595], ["As", "8f", 0.1141, 0.0136, 0.1563]], "relaxed_in": "r²SCAN", "starting_structure": "a calculated one from the Materials Project", "slab": {"atoms": 64, "thickness_A": 13.2, "surface_cell": {"a": 5.11, "b": 16.45, "gamma": 81.1}}}, "ground_state": {"method": "r²SCAN", "program": "dft", "energy_above_hull_meV_per_atom": 11, "magnetic_order": "none"}, "notes_on_the_results": {"notes": ["The remaining notes are on the crystal's structure and ground state.", "The crystal lies 11 meV per atom above another structure of this formula, one from the Materials Project in space group P4_2/n."]}, "run_times": {"this_property": ["The learned potential PET-OMat, first guess at the structure, which DFT may not use (32 atoms): 8 s on 4 vCPUs (Intel Xeon).", "The learned potential PET-OMat, screening and relaxations of candidate slabs, 4 runs: from 9 s (at most 148 atoms) to 2.9 min (at most 112 atoms, 12 faces) on 16 vCPUs, summing to 5.3 min.", "r²SCAN relaxation in a fixed cell, 3 runs (cell with vacuum): from 2.0 min (32 atoms, 64 k-points, 8 steps) to 3.4 min (64 atoms, 24 k-points, 8 steps) on 16 vCPUs (AMD EPYC), summing to 8.3 min.", "r²SCAN single point, 6 runs: from 67 s (32 atoms, 121 k-points, cell with vacuum) to 2.4 min (64 atoms, 44 k-points, cell with vacuum) on 16 vCPUs, summing to 10 min.", "Together these used 6.4 vCPU-hours.", "These runs were for 3 cuts of its faces together."]}}